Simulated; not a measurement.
{"molecule": "Sn(OH)", "what": "The cross section and rate for the ionisation of hydroxotin by electrons, with its polarisability, in the gas", "formula": "HOSn", "ligands": {"OH": "hydroxo"}, "about": "Each species is calculated as one molecule in vacuum, in its lowest form found. Molecules are chosen to fill series, and some have never been made.", "series": ["The ions of M(OH), in the gas", "The ions of SnX, in the gas", "The ions of SnHₙ(OH), in the gas", "The ions of SnMeₙ(OH), in the gas", "The ions of SnFₙ(OH), in the gas", "The ions of SnClₙ(OH), in the gas", "The ions of Sn(OH)ₙ, in the gas"], "method": {"structure": "The lowest form found of the neutral, a doublet, from starts that the learned potential OrbMol-v2 proposed. It was relaxed in ωB97X-D3(BJ), in PySCF.", "cross_section": "The binary-encounter-Bethe (BEB) model of Kim and Rudd (Phys. Rev. A 50, 3954), a formula with no fitted constant, on the binding and kinetic energies of Hartree–Fock orbitals from PySCF 2.15.1. Those are in def2-TZVP. The level with the largest share (95%) of the orbital that ωB97X-D3(BJ)'s ion lacks is moved to ωB97M-V's vertical ionisation energy, as is any that lies above that, and the others keep Hartree–Fock's energies, which are often too deep. The rates depend strongly on those levels, so they're rougher than the peak. It's the total over all the ions that a collision gives, but leaves out excitation followed by autoionisation. Orbitals of like energies are listed together. Atoms beyond Ne have that basis uncontracted, and SBKJC core potentials, after Huo and Kim (Chem. Phys. Lett. 319, 576). Ionisation from those cores is left out.", "on_G₀W₀'s_levels": "The same sum, on ωB97X-D3(BJ)'s orbitals in that basis, with their binding energies from PySCF's G₀W₀ (density-fitted, by analytic continuation), and with no level moved. Each estimates a band of the photoelectron spectrum, without spin–orbit coupling, though beyond about 20 eV a real band often breaks up into satellites. Levels that DFT puts deeper than 40 eV only keep DFT's energies, and are marked so. A level's make-up is Löwdin's, in the free atoms' orbitals. Each spin has levels of its own, which only roughly stand for the ion's multiplets.", "dipole_and_polarisability": "ωB97M-V without its VV10 term, in PySCF, with all electrons in x2c-TZVPPall and diffuse functions. The polarisability is the electronic part alone, from the dipole in small static fields."}, "checks_against_measurements": ["On 13 measured peak cross sections of main-group molecules (etchants, CO2 and halides of Si, Ga, Ge and Sn), BEB on Hartree–Fock's levels is off by a mean of 1.54 Å² (20.6%), and it misses the limits that were set beforehand (20% in values, 50% in their differences, and 85% of those with the right sign). Its mean signed error is -9.8%, and its largest is 3.71 Å². Its differences between related molecules are 38% off, and 10 of the 11 that are clearly not zero have the right sign. On those 13, BEB on G₀W₀'s levels is off by 22.7%, and misses the limits too. On 7 more (alcohols, oxides of nitrogen and C2H2), which are too few to judge, the two are off by 12.5% and 20.6%, or 16.1% and 19.5% with a rough value for SiMe4.", "The rates, and the cross sections away from the peak, aren't checked.", "On 240 measured photoelectron bands up to 20 eV, of 50 small closed-shell molecules with no metal (matched in order), G₀W₀ is off by a mean of 0.24 eV (1.6%) and at most 1.0 eV, which passes the limit of 3% that was set beforehand. On 58 measured first bands of closed shells, many with heavy atoms, G₀W₀ is off by a mean of 0.15 eV (1.3%) and at most 0.5 eV, which passes the limit of 3% that was set beforehand. Radicals' aren't checked.", "On 16 measured polarisabilities (of hydrides, halides, three metallocenes and OsO4), ωB97M-V is off by a mean of 0.31 Å³ (3.6%), which passes the limit of 6% that was set beforehand, as do its trends. It had no case like this one, so this counts as unchecked."], "vertical_ionisation_energy_eV": {"ωB97M-V": 6.87, "PBE0-D3(BJ)": 6.92, "r²SCAN-D4": 6.97, "B2GP-PLYP-D3(BJ)": 6.83, "CCSD(T)": 6.88}, "Hartree–Fock_orbitals_[binding_eV,kinetic_eV,electrons]": [[7.0, 10.4, 1, "moved to the ionisation energy"], [10.6, 22.8, 1], [11.7, 31.4, 1], [12.9, 55.3, 2], [14.4, 46.3, 1], [15.2, 42.4, 1], [17.7, 44.1, 1], [18.1, 40.0, 1], [34.8, 71.7, 2], [558.6, 794.5, 2]], "BEB_cross_section_Å²": {"8 eV": 0.341, "10 eV": 0.9, "12 eV": 1.44, "15 eV": 2.35, "20 eV": 3.71, "30 eV": 5.29, "50 eV": 6.21, "70 eV": 6.21, "100 eV": 5.81, "200 eV": 4.41, "500 eV": 2.52, "1000 eV": 1.51}, "its_peak": {"eV": 59, "Å²": 6.27}, "BEB_rate_coefficient_for_Maxwellian_electrons_m³_per_s": {"kT = 2 eV": {"value": 9.6e-16, "with_the_methods'_highest_and_lowest_ionisation_energies": [8.9e-16, 9.8e-16]}, "kT = 3 eV": {"value": 4.3e-15, "with_the_methods'_highest_and_lowest_ionisation_energies": [4.1e-15, 4.4e-15]}, "kT = 5 eV": {"value": 1.7e-14, "with_the_methods'_highest_and_lowest_ionisation_energies": [1.7e-14, 1.7e-14]}, "kT = 10 eV": {"value": 6.1e-14, "with_the_methods'_highest_and_lowest_ionisation_energies": [6e-14, 6.2e-14]}}, "on_G₀W₀'s_levels": {"G₀W₀_levels_[binding_eV,kinetic_eV,electrons,make-up]": [[6.9, 11.4, 1, "93% Sn 5p"], [10.6, 34.4, 1, "46% O 2p, 37% Sn 5s"], [11.1, 40.1, 1, "57% O 2p, 27% Sn 5s"], [11.4, 55.1, 2, "92% O 2p"], [13.2, 40.8, 1, "53% O 2p, 31% Sn 5s"], [13.8, 39.5, 1, "48% O 2p, 33% Sn 5s"], [16.5, 41.1, 1, "62% O 2p, 22% Sn 5s"], [16.7, 36.8, 1, "56% O 2p, 31% Sn 5s"], [29.9, 72.2, 2, "74% O 2s"], [522.3, 793.9, 2, "100% O 1s", "DFT's"]], "BEB_cross_section_Å²": {"8 eV": 0.331, "10 eV": 0.873, "12 eV": 1.45, "15 eV": 2.49, "20 eV": 3.96, "30 eV": 5.63, "50 eV": 6.66, "70 eV": 6.68, "100 eV": 6.26, "200 eV": 4.76, "500 eV": 2.73, "1000 eV": 1.63}, "its_peak": {"eV": 60, "Å²": 6.73}, "BEB_rate_coefficient_for_Maxwellian_electrons_m³_per_s": {"kT = 2 eV": 9.6e-16, "kT = 3 eV": 4.4e-15, "kT = 5 eV": 1.8e-14, "kT = 10 eV": 6.5e-14}, "agreement": "Its first level, at 6.86 eV, is 1% above ωB97M-V's vertical ionisation energy without its spin–orbit shift. Its peak is 7% above that on Hartree–Fock's levels, and its rate at kT = 3 eV is 2% above theirs."}, "in_ωB97M-V": {"dipole_moment_D": 1.61, "mean_polarisability_Å³": 8.1}, "atoms_in_ωB97X-D3(BJ)_Å": "Sn 0.000 0.000 0.000; O -0.583 0.884 -1.674; H -0.470 1.838 -1.706", "run_times": ["ωB97X-D3(BJ) relaxations of a neutral species, with its vibrations, and its single points in four functionals and with spin–orbit coupling, and its ions at that structure, its Hartree–Fock orbitals and its dipole in small fields, in PySCF (3 atoms): 207 s on 4 vCPUs (AMD EPYC).", "ωB97X-D3(BJ) single points of a neutral and its cation, with the neutral's Hartree–Fock orbitals and G0W0 levels, in PySCF (3 atoms): 16 s on 4 vCPUs (Intel Xeon)."]}